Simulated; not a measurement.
{"formula": "Zn2Ge2AsP3", "space_group": "C2", "property": "lattice thermal conductivity", "of": {"temperature_K": 600}, "method": {"name": "the phonons' Boltzmann equation with three-phonon, four-phonon and isotope scattering, and wave-like tunnelling between branches, on forces from r²SCAN", "program": "The DFT code, phono3py 4.13 and FourPhonon 1.3, with our own scripts for the force constants", "known_error": "In our test of r²SCAN near 300 K on 44 crystals that are bonded in three dimensions, it lay typically 13% above single crystals' measured values and 50% above polycrystals', and one in ten was off by a factor of 2."}, "notes": ["As and P are ordered here on sites with like surroundings, over which a real sample may mix them at random. The conductivity is the ordered model's. Scattering by disorder is left out, so the disordered alloy's may be several times lower, above all where it mixes unlike masses.", "The conductivity is a mean over directions, for the perfect lattice as it is at 0 K, whether or not that survives to this temperature.", "The force constants were fitted to the forces in 178 randomly displaced supercells, with Born charges found by perturbation theory with r²SCAN.", "The strongest bonds set the cubic forces' share, which says little of a loosely held atom.", "The carriers' medians are weighted by the heat that each mode carries, and that of the free path needn't be the product of the other two. These medians follow whichever modes still carry the heat, so more scattering can raise them.", "Branches are counted from the lowest at each wavevector.", "The phonons' mesh has 1,430 wavevectors, and a listed mode's share of the heat is that of all its equivalent wavevectors together. The modes nearest Γ also stand for the longer waves that the mesh misses, so their shares, and those of the lowest frequencies, depend on the mesh.", "Tunnelling between branches is in the conductivity, and is left out of the shares of the heat and of the medians.", "The grains' walls are taken to scatter every phonon. The values by axis within one grain have the bulk crystal's tunnelling.", "An element's sites are numbered in the order in which the structure lists them.", "Wavevectors q are in the reciprocal axes of the conventional cell.", "The remaining notes are on the crystal's structure and ground state.", "The gap in r²SCAN is typically 20 to 30% too narrow, by our tests."], "structure": {"cell": {"a": 12.142, "b": 5.493, "c": 5.511, "beta": 116.76}, "sites": [["Zn", "4c", 0.1291, 0, 0.8699], ["Ge", "4c", 0.1263, 0.5134, 0.381], ["As", "2a", 0, 0.2564, 0], ["P", "2b", 0, 0.7553, 0.5], ["P", "4c", 0.2501, 0.2594, 0.7441]], "relaxed_in": "r²SCAN", "starting_structure": "a calculated one from the Open Quantum Materials Database"}, "values": {"conductivity_W_per_m_K": 13, "conductivity_by_axis_W_per_m_K": {"a": 12, "b": 12, "c": 13}, "principal_conductivities_W_per_m_K": [12, 12, 14], "isotopically_pure_conductivity_W_per_m_K": 13, "conductivity_in_100_nm_grains_W_per_m_K": 5.5, "conductivity_by_axis_within_one_100_nm_grain_W_per_m_K": {"a": 5.3, "b": 5.3, "c": 5.7}, "frequency_below_which_heat_is_carried_in_100_nm_grains_cm-1": {"50%": 70, "90%": 151}, "percent_of_heat_by_the_lowest_three_branches_in_100_nm_grains": 72, "lattice_thermal_diffusivity_mm2_per_s": 6.4, "isochoric_heat_capacity_MJ_per_m3_K": 1.96, "heat_carriers": {"median_free_path_nm": 160, "median_speed_km_per_s": 3.1, "median_lifetime_ps": 44, "percent_of_heat_capacity_that_carries_half_the_heat": 0.6}, "frequency_below_which_heat_is_carried_cm-1": {"50%": 49, "90%": 106}, "percent_of_heat_by_frequency_cm-1": {"0 to 20": 6, "20 to 40": 30, "40 to 60": 26, "60 to 80": 20, "80 to 100": 6, "100 to 120": 3, "120 to 140": 2, "140 to 160": 2, "over 160": 4}, "percent_of_heat_by_branch": {"1": 35, "2": 27, "3": 25, "4": 1, "5": 1, "6": 1, "7 to 24": 9}, "modes_that_carry_the_most_heat": [{"branch": 3, "at": "q = (0, 1/13, 0)", "equivalent_wavevectors": 2, "frequency_cm-1": 25, "speed_km_per_s": 5.3, "lifetime_ps": 230, "percent_of_heat": 2.7}, {"branch": 3, "at": "q = (1/5, 1/13, 0)", "equivalent_wavevectors": 4, "frequency_cm-1": 45, "speed_km_per_s": 5.5, "lifetime_ps": 82, "percent_of_heat": 2.3}, {"branch": 3, "at": "q = (1/5, 0, 0)", "equivalent_wavevectors": 2, "frequency_cm-1": 32, "speed_km_per_s": 5.2, "lifetime_ps": 150, "percent_of_heat": 2.3}, {"branch": 3, "at": "q = (0, 0, 1/11)", "equivalent_wavevectors": 2, "frequency_cm-1": 35, "speed_km_per_s": 5.7, "lifetime_ps": 120, "percent_of_heat": 2.1}, {"branch": 1, "at": "q = (0, 1/13, 1/11)", "equivalent_wavevectors": 4, "frequency_cm-1": 22, "speed_km_per_s": 2.9, "lifetime_ps": 260, "percent_of_heat": 2.0}, {"branch": 1, "at": "q = (0, 0, 1/11)", "equivalent_wavevectors": 2, "frequency_cm-1": 19, "speed_km_per_s": 3.6, "lifetime_ps": 270, "percent_of_heat": 1.9}, {"branch": 3, "at": "q = (0, 1/13, 1/11)", "equivalent_wavevectors": 4, "frequency_cm-1": 46, "speed_km_per_s": 5.9, "lifetime_ps": 61, "percent_of_heat": 1.9}, {"branch": 1, "at": "q = (1/5, 0, −1/11)", "equivalent_wavevectors": 2, "frequency_cm-1": 19, "speed_km_per_s": 3.4, "lifetime_ps": 280, "percent_of_heat": 1.9}], "heat_capacity_weighted_anharmonic_linewidth_percent_of_frequency": 1.7, "cubic_forces_at_classical_thermal_displacements_percent_of_harmonic": 23, "four_phonon_percent_of_heat_carrying_phonons_scattering": 14, "tunnelling_percent_of_conductivity": 1}, "ground_state": {"method": "r²SCAN", "program": "dft", "energy_above_hull_meV_per_atom": 4, "magnetic_order": "none"}, "notes_on_the_results": {"notes": ["The direction of the lowest principal value lies along b.", "The conductivity would be 17% higher without four-phonon scattering, and 1% lower in the relaxation-time approximation.", "Our own correction for the longest sound waves, which phono3py's mesh samples poorly, gives 14% of the conductivity.", "By the fitted force constants, the lowest optical mode at Γ is 93 cm⁻¹, with 54% of its kinetic energy on Zn, 19% on Ge, 14% on As and 13% on P (10% on P2); and the lowest mode of the waves that double the cell, at q = (1/2, 1/2, 1/2), is 71 cm⁻¹, with 42% of its kinetic energy on Zn, 30% on As and 18% on Ge.", "A separate calculation of its harmonic spectrum, by frozen waves, found no imaginary mode at its own wavevectors."]}, "run_times": {"this_property": ["Drawing of randomly displaced supercells: 2 s on 4 vCPUs (AMD EPYC).", "r²SCAN single point, 76 runs: from 8 s (40 atoms, 9 k-points) to 16 s (40 atoms, 24 k-points) on 16 vCPUs (AMD EPYC), summing to 14 min.", "r²SCAN single point, 106 runs: from 8 s (24 atoms, 12 k-points) to 28 s (40 atoms, 2×2×2 k-mesh) on 4 vCPUs (AMD EPYC), summing to 33 min.", "r²SCAN DFPT permittivity and Born charges with their ground state (8 atoms, 96 k-points, 384-point k-mesh for the density and further k-points of its own for the field's response): 55 s on 16 vCPUs (AMD EPYC).", "phono3py and FourPhonon, phonon Boltzmann transport with three-phonon scattering and randomly sampled four-phonon processes, after a fit of force constants to given forces (8 atoms, 1,430 three-phonon q-points): 6.2 min on 16 vCPUs (AMD EPYC).", "Together these used 7.8 vCPU-hours."]}}